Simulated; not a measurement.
{"formula": "Sn2Ta2O7", "space_group": "Fd-3m", "property": "Seebeck coefficient against doping and temperature", "of": {"carriers": "electrons"}, "method": {"name": "Boltzmann equation at a constant relaxation time, on r²SCAN's bands with spin–orbit coupling", "program": "The DFT code and BoltzTraP2 26.3.1", "known_error": "In our only tests with gaps over 1 eV in r²SCAN, on three oxides and TiCoSb, whose gaps reach 2.2 eV, it fell short of all 14 measured coefficients, typically by a third."}, "notes": ["BoltzTraP2 interpolated the bands from 34 k-points that symmetry leaves distinct, and misses further points near the edges by about 1 meV.", "Each mass is that of one parabolic band with as many electrons and the same conductivity or Seebeck coefficient.", "While one sign of carrier conducts, the coefficient depends on how the relaxation time changes with energy, and not on its length. The second set of values has scattering in proportion to the density of states, which in doped crystals missed measurements by more, nearly always falling short, and sometimes had the wrong sign.", "Doping only moves the Fermi level in the static crystal's bands, which is crude at 10²¹ per cm³. Phonon drag and polarons are left out, and whether the crystal can be so doped or so heated isn't calculated.", "The remaining notes are on the crystal's structure and ground state.", "The gap in r²SCAN is typically 20 to 30% too narrow, by our tests."], "caution": "Some of these results are doubtful; see the notes after them.", "structure": {"origin_choice": 2, "cell": {"a": 10.629}, "sites": [["Sn", "16c", 0, 0, 0], ["Ta", "16d", 0.5, 0.5, 0.5], ["O", "8a", 0.125, 0.125, 0.125], ["O", "48f", 0.4377, 0.125, 0.125]], "relaxed_in": "r²SCAN", "starting_structure": "a calculated one from the Materials Project"}, "values": {"net_doping_per_cm3": [1e+18, 1e+19, 1e+20, 1e+21], "seebeck_coefficient_microvolt_per_K": {"300 K": [-667, -470, -279, -111], "600 K": [-760, -562, -365, -175], "900 K": [-800, -606, -408, -213]}, "seebeck_coefficient_with_scattering_by_density_of_states_microvolt_per_K": {"300 K": [-555, -359, -176, -51], "600 K": [-683, -485, -290, -116], "900 K": [-744, -550, -352, -165]}, "conductivity_over_relaxation_time_1e18_per_ohm_m_s": {"300 K": [0.016, 0.16, 1.6, 12], "600 K": [0.01, 0.1, 1.0, 8.9], "900 K": [0.0077, 0.076, 0.75, 6.9]}, "undoped_seebeck_coefficient_microvolt_per_K": {"900 K": -655}, "undoped_seebeck_coefficient_with_scattering_by_density_of_states_microvolt_per_K": {"900 K": -656}, "undoped_conductivity_over_relaxation_time_1e18_per_ohm_m_s": {"900 K": 0.00088}, "undoped_carriers_of_each_sign_per_cm3": {"900 K": 9.5e+16}, "fermi_level_above_the_conduction_band_bottom_eV": {"300 K": [-0.13, -0.07, 0.0, 0.08], "600 K": [-0.33, -0.22, -0.1, 0.04], "900 K": [-0.56, -0.39, -0.21, -0.02]}, "conductivity_mass_in_electron_masses": {"300 K": [1.7, 1.7, 1.8, 2.3], "600 K": [2.7, 2.7, 2.7, 3.2], "900 K": [3.7, 3.7, 3.7, 4.1]}, "seebeck_mass_in_electron_masses": {"300 K": [3.8, 3.9, 4.0, 4.1], "600 K": [3.9, 3.9, 3.9, 3.8], "900 K": [3.7, 3.7, 3.7, 3.6]}, "highest_power_factor_over_relaxation_time_1e10_W_per_m_K2_s": {"300 K": 17, "600 K": 27, "900 K": 31}, "doping_at_that_power_factor_per_cm3": {"300 K": 5e+20, "600 K": 9e+20, "900 K": 1e+21}, "seebeck_coefficient_at_that_power_factor_microvolt_per_K": {"300 K": -163, "600 K": -181, "900 K": -213}, "gap_of_these_bands_eV": 1.6}, "ground_state": {"method": "r²SCAN", "program": "dft", "energy_above_hull_meV_per_atom": 137, "magnetic_order": "none"}, "notes_on_the_results": {"notes": ["The bands have a gap of 1.60 eV, against a gap of 1.65 eV without spin–orbit coupling.", "Within 0.3 eV of their bottom, the conduction bands have minima at Γ (one valley, shared by 2 bands), at L (4 valleys, 0.03 eV higher), at X (3 valleys, shared by 2 bands, 0.13 eV higher), at Γ (one valley, 0.18 eV higher) and further off at other points. Valleys with a barrier of under 15 meV between them count as one.", "The undoped values hang on the gap, and the coefficient above all on the assumption that electrons and holes have the same relaxation time. At 900 K they hold only for a perfect crystal, since a real one's defects can outnumber so few carriers. At 900 K the coefficient can be tens of μV/K off, since the sums count no state over 18 kT from the Fermi level. At 300 and 600 K the gap is too wide for the sums to give them.", "The highest power factor is sought among the dopings of 10¹⁷ to 10²¹ per cm³ that give the coefficient the carriers' own sign, and leave the Fermi level within 0.5 eV of the gap. At 900 K it is still rising at one of those limits."]}, "run_times": {"this_property": ["r²SCAN+SOC single point with band energies, 2 runs (22 atoms, 3×3×3 k-mesh): 11 s (bands at 10 k-points) and 19 s (bands at 56 k-points) on 16 vCPUs.", "BoltzTraP2, band interpolation and Boltzmann transport (22 atoms, 12 bands, 34 irreducible k-points): 6 s on 4 vCPUs (AMD EPYC).", "BoltzTraP2, band interpolation and search for valleys (22 atoms, 12 bands, 34 irreducible k-points): 3 s on 4 vCPUs (AMD EPYC).", "Together these used 8.6 vCPU-minutes."]}}